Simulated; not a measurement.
{"formula": "BaIn2Br6", "space_group": "R3", "property": "electric field gradients and quadrupole couplings", "method": {"name": "r²SCAN+rVV10", "program": "dft", "known_error": "In our tests on 74 crystals, 83 quadrupole couplings of various elements lay typically 10% from the measured ones, and within 25% four times in five, though small ones can be far off."}, "notes": ["The gradients are for atoms at rest. Vzz is the tensor's principal value of largest size. A coupling is the size of eQVzz/h, for the isotope's tabulated quadrupole moment Q (Stone, IAEA, INDC(NDS)-0833, 2021). A site's number counts its element's sites in the structure's order.", "Spin–orbit coupling is left out, which can move the gradients at and beside In. In our tests it moved some heavy elements' by next to nothing, and Bi's in Bi₂Se₃ by over half.", "The remaining notes are on the crystal's structure and ground state.", "The gap of a halide in r²SCAN+rVV10 is typically 25 to 35% too narrow, by our tests."], "caution": "The crystal's structure or ground state is in some doubt; see the notes after the results.", "values": {"sites": {"Ba": {"Vzz_1e21_V_per_m2": 4.45, "asymmetry": 0.0, "isotope": "137Ba", "quadrupole_coupling_size_MHz": 25.4, "highest_NQR_line_MHz": 12.7}, "In1": {"Vzz_1e21_V_per_m2": 0.98, "asymmetry": 0.0, "isotope": "115In", "quadrupole_coupling_size_MHz": 18.2, "highest_NQR_line_MHz": 3.04}, "In2": {"Vzz_1e21_V_per_m2": 2.52, "asymmetry": 0.0, "isotope": "115In", "quadrupole_coupling_size_MHz": 47.1, "highest_NQR_line_MHz": 7.86}, "Br1": {"Vzz_1e21_V_per_m2": 17.8, "asymmetry": 0.17, "Vzz_axis": "towards a neighbouring In", "isotope": "79Br", "quadrupole_coupling_size_MHz": 133, "highest_NQR_line_MHz": 66.8}, "Br2": {"Vzz_1e21_V_per_m2": 17.0, "asymmetry": 0.45, "Vzz_axis": "towards a neighbouring In", "isotope": "79Br", "quadrupole_coupling_size_MHz": 127, "highest_NQR_line_MHz": 65.4}}}, "structure": {"cell": {"a": 7.506, "c": 17.55}, "sites": [["Ba", "3a", 0, 0, 0], ["In", "3a", 0, 0, 0.2636], ["In", "3a", 0, 0, 0.5108], ["Br", "9b", 0.0039, 0.5701, 1.0163], ["Br", "9b", 0.1055, 0.3353, 0.8446]], "relaxed_in": "r²SCAN+rVV10", "starting_structure": "a calculated one from the Alexandria database"}, "ground_state": {"method": "r²SCAN+rVV10", "program": "dft", "energy_above_hull_meV_per_atom": 21, "magnetic_order": "none"}, "notes_on_the_results": {"notes": ["By Löwdin's projections, Br1's p orbital along the axis of Vzz holds 1.67 electrons, and the two across it 1.85 each on average; Br2's p orbital along the axis of Vzz holds 1.68 electrons, and the two across it 1.85 each on average. These counts move charge from anions to cations, so they compare only between sites with like neighbours, and to about 0.03 electron. In our tests an imbalance of under 0.2 electron followed the gradient poorly.", "The remaining notes are on the crystal's structure and ground state.", "The crystal's relaxation moved far from the starting structure."]}, "run_times": {"this_property": ["r²SCAN+rVV10 single point with electric field gradients (9 atoms, 5×5×5 k-mesh): 14 s on 4 vCPUs (AMD EPYC).", "r²SCAN+rVV10 single point (9 atoms, 5×5×5 k-mesh): 20 s on 4 vCPUs (AMD EPYC).", "Together these used 2.3 vCPU-minutes."]}}